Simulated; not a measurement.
{"series": "Loss of OMe from MMe3(OMe) as a radical, in the gas", "what_changes": "the central atom, M", "about": "These values are gathered from the members' own records, and the series may have further members that aren't given here. A pair of members is compared in the methods that have both. The methods disagree on it if two put it in opposite orders, each by more than any stated margin, and it's otherwise too close to tell if one is within that margin. Signs are counted likewise. A percentage is null where the mean size is within the margin. Agreement between methods doesn't show that they're right.", "quantities": [{"quantity": "the reaction's enthalpy at 298 K, in kJ/mol", "methods_and_checks": ["Single points, in Gaussian bases, on PBE0-D3(BJ) structures, with shared vibrational and spin–orbit terms. CCSD(T) is in a triple-zeta basis, with MP2's correction to quadruple zeta. A member may never have been made. The check that follows covers only the members that are marked as within it. On 36 measured main-group bond enthalpies (nearly all to H, halogens or alkyls, and none of them to Ga or In), ωB97M-V is off by a mean of 10 kJ/mol (3.1%), and passes the marks that were set beforehand."], "members": [{"member": "SiMe3(OMe)", "ωB97M-V": 492.1, "PBE0-D3(BJ)": 458.9, "r²SCAN-D4": 455.4, "ωB97M(2)": 493.7, "CCSD(T)": 494.7}, {"member": "GeMe3(OMe)", "ωB97M-V": 384.8, "PBE0-D3(BJ)": 368.6, "r²SCAN-D4": 363.9, "ωB97M(2)": 396.7, "CCSD(T)": 399.1}, {"member": "SnMe3(OMe)", "ωB97M-V": 337.1, "PBE0-D3(BJ)": 321.1, "r²SCAN-D4": 316.3, "ωB97M(2)": 347.0, "CCSD(T)": 349.4}], "agreement": {"margin": 4.0, "all methods": {"on_each_member's_sign": {"agree": 3, "disagree": 0}, "on_each_pair's_order": {"agree": 3, "disagree": 0}}, "PBE0-D3(BJ) against ωB97M-V": {"on_each_member's_sign": {"agree": 3, "disagree": 0}, "on_each_pair's_order": {"agree": 3, "disagree": 0}, "mean_difference": -21.8, "mean_absolute_difference_as_percent_of_the_mean_size": 5.4, "mean_absolute_difference_in_changes_between_members_as_percent_of_their_mean_size": 11.1}, "r²SCAN-D4 against ωB97M-V": {"on_each_member's_sign": {"agree": 3, "disagree": 0}, "on_each_pair's_order": {"agree": 3, "disagree": 0}, "mean_difference": -26.1, "mean_absolute_difference_as_percent_of_the_mean_size": 6.5, "mean_absolute_difference_in_changes_between_members_as_percent_of_their_mean_size": 10.3}, "ωB97M(2) against ωB97M-V": {"on_each_member's_sign": {"agree": 3, "disagree": 0}, "on_each_pair's_order": {"agree": 3, "disagree": 0}, "mean_difference": 7.8, "mean_absolute_difference_as_percent_of_the_mean_size": 1.9, "mean_absolute_difference_in_changes_between_members_as_percent_of_their_mean_size": 6.6}, "CCSD(T) against ωB97M-V": {"on_each_member's_sign": {"agree": 3, "disagree": 0}, "on_each_pair's_order": {"agree": 3, "disagree": 0}, "mean_difference": 9.73, "mean_absolute_difference_as_percent_of_the_mean_size": 2.4, "mean_absolute_difference_in_changes_between_members_as_percent_of_their_mean_size": 7.5}}}, {"quantity": "the length of the bond that breaks, in Å", "methods_and_checks": ["Relaxed in PBE0-D3(BJ), in the DFT code. On 33 measured gas-phase bond lengths, PBE0-D3(BJ) is off by a mean of 0.009 Å (0.5%), and passes the marks that were set beforehand."], "members": [{"member": "SiMe3(OMe)", "PBE0-D3(BJ)": 1.656}, {"member": "GeMe3(OMe)", "PBE0-D3(BJ)": 1.792}, {"member": "SnMe3(OMe)", "PBE0-D3(BJ)": 1.986}]}]}